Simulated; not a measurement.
{"formula": "Tb2SnS5", "space_group": "Pbam", "property": "electric field gradients and quadrupole couplings", "method": {"name": "r²SCAN", "program": "our DFT code", "known_error": "In our tests on 74 crystals, 83 quadrupole couplings of various elements lay typically 10% from the measured ones, and within 25% four times in five, though small ones can be far off."}, "notes": ["The gradients are for atoms at rest. Vzz is the tensor's principal value of largest size. A coupling is the size of eQVzz/h, for the isotope's tabulated quadrupole moment Q (Stone, IAEA, INDC(NDS)-0833, 2021). A site's number counts its element's sites in the structure's order.", "Spin–orbit coupling is left out, which can move the gradients at and beside Sn. In our tests it moved some heavy elements' by next to nothing, and Bi's in Bi₂Se₃ by over half.", "Any hyperfine field from the 4f moments of Tb is left out.", "The remaining notes are on the crystal's structure and ground state.", "Tb is calculated as trivalent, with its 4f electrons held in the core, so their moment and levels are left out. Its PAW file is pslibrary's, regenerated with an added f projector that was set by agreement with VASP.", "The ground state's values with spin–orbit coupling are our DFT code's without it, plus the changes that VASP finds in r²SCAN, since our DFT code can't add it with our PAW files that hold 4f electrons in the core."], "caution": "The crystal's structure or ground state is in some doubt; see the notes after the results.", "values": {"sites": {"Tb": {"Vzz_1e21_V_per_m2": null}, "Sn": {"Vzz_1e21_V_per_m2": 3.13, "asymmetry": 0.68}, "S1": {"Vzz_1e21_V_per_m2": -6.27, "asymmetry": 0.23, "Vzz_axis": "along a", "isotope": "33S", "quadrupole_coupling_size_MHz": 10.5, "highest_NQR_line_MHz": 5.31}, "S2": {"Vzz_1e21_V_per_m2": -9.65, "asymmetry": 0.65, "Vzz_axis": "at 84° to its shortest bond (to Sn)", "isotope": "33S", "quadrupole_coupling_size_MHz": 16.2, "highest_NQR_line_MHz": 8.65}, "S3": {"Vzz_1e21_V_per_m2": 5.72, "asymmetry": 0.34, "Vzz_axis": "towards a neighbouring Sn", "isotope": "33S", "quadrupole_coupling_size_MHz": 9.6, "highest_NQR_line_MHz": 4.89}}}, "structure": {"cell": {"a": 7.758, "b": 11.346, "c": 3.809}, "sites": [["Tb", "4g", 0.0277, 0.3268, 0], ["Sn", "2b", 0, 0, 0.5], ["S", "2d", 0, 0.5, 0.5], ["S", "4g", 0.1686, 0.0964, 0], ["S", "4h", 0.1765, 0.806, 0.5]], "relaxed_in": "r²SCAN", "starting_structure": "a measured one from the Crystallography Open Database"}, "ground_state": {"method": "r²SCAN", "program": "our DFT code", "energy_above_hull_meV_per_atom": 8, "magnetic_order_without_4f_moments": "none"}, "notes_on_the_results": {"notes": ["In 10²¹ V/m², Vzz comes out as +10.1 (asymmetry 0.76) at Tb. That isn't given as a value, since the 4f electrons are frozen as a round shell, which leaves out their own gradient.", "By Löwdin's projections, S1's p orbital along the axis of Vzz holds 1.71 electrons, and the two across it 1.54 each on average; S2's p orbital along the axis of Vzz holds 1.71 electrons, and the two across it 1.47 each on average; S3's p orbital along the axis of Vzz holds 1.47 electrons, and the two across it 1.63 each on average. These counts move charge from anions to cations, so they compare only between sites with like neighbours, and to about 0.03 electron. In our tests such counts followed large changes of a gradient, but not always those of about 10%.", "The remaining notes are on the crystal's structure and ground state.", "In r²SCAN, a gap as narrow as this crystal's is often half the real one, or less."]}, "run_times": {"this_property": ["Our DFT code, r²SCAN single point with electric field gradients (16 atoms, 120 k-points): 17 s on 4 vCPUs (AMD EPYC).", "Our DFT code, r²SCAN single point (16 atoms, 120 k-points): 25 s on 4 vCPUs (AMD EPYC).", "Together these used 2.8 vCPU-minutes."]}}